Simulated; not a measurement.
{"formula": "PdSe2", "space_group": "Pbca", "property": "the optical frequencies, with the atoms that move in each", "method": {"name": "lattice dynamics at Γ, starting from the crystal as relaxed in BLYP", "program": "our DFT code", "run_in": "BLYP", "as_run": ["Our DFT code calculated the vibrations at Γ by perturbation theory in BLYP, for the relaxed crystal."], "in_general": "The harmonic frequencies at the zone centre of the primitive cell are calculated in the ground state's own method and magnetic order, for a metal or an insulator. They leave out the longitudinal shift, anharmonicity and the rest of the zone, so they can't show that a crystal is stable. Against 15 or more crystals' measurements, r²SCAN's and HSE06's highest frequency was typically 2 or 3% off, more if soft. Our DFT code gives the force constants, or VASP the forces on displaced atoms, from which our own scripts take them. The scripts impose the crystal's symmetry and the acoustic sum rule, and find the modes."}, "notes": ["Our DFT code calculated the vibrations at Γ by perturbation theory in BLYP, for the relaxed crystal."], "caution": "Some of these results are doubtful; see the notes after them.", "structure": {"cell": {"a": 5.888, "b": 6.043, "c": 17.36}, "sites": [["Pd", "4a", 0, 0, 0], ["Se", "8c", 0.112, 0.1201, 0.4575]], "relaxed_in": "BLYP", "starting_structure": "a measured one from the Crystallography Open Database"}, "values": {"lowest_optical_vibration_at_Γ_in_cm⁻¹": 0, "highest_vibration_at_Γ_without_the_longitudinal_shift_in_cm⁻¹": 239}, "notes_on_the_results": {"notes": ["Optical vibrations at Γ in cm⁻¹, each with the element that has the largest share of its kinetic energy: 0 (60% Se), 0 (60% Se), 2 (60% Se), 87 (81% Pd), 87 (81% Pd), 91 (88% Se), 91 (88% Se), 115 (62% Se), 115 (62% Se), 128 (50% Se), 128 (50% Se), 131 (100% Se), 131 (100% Se), 132 (100% Se), 132 (100% Se), 132 (59% Pd), 132 (59% Pd), 185 (100% Se), 185 (100% Se), 191 (60% Pd), 191 (60% Pd), 201 (64% Pd), 201 (64% Pd), 203 (100% Se), 203 (100% Se), 223 (59% Pd), 223 (59% Pd), 228 (57% Pd), 228 (57% Pd), 228 (100% Se), 228 (100% Se), 239 (100% Se), 239 (100% Se). In a polar crystal these are the transverse frequencies.", "The lowest frequency is too near zero to tell whether the crystal would distort, since for such a vibration a real one under 20 cm⁻¹ can't be told from an imaginary one.", "With an imaginary vibration, no element's frequency in step with its copies is given, nor the root mean square of all."], "on_the_method": {"caveats": ["The lowest frequency is too near zero to tell whether the crystal would distort, since for such a vibration a real one under 20 cm⁻¹ can't be told from an imaginary one.", "Its layers, chains or molecules are all but unbound in this functional, so its volume probably depends on where the relaxation stopped."]}}, "run_times": {"this_calculation": ["Our DFT code, BLYP DFPT Γ-point phonons with their ground state, 2 runs (12 atoms): 7.9 min (36 k-points) and 13 min (144 k-points) on 16 vCPUs."]}}